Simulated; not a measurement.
{"step": "Si2Cl6* → 2 SiCl3*", "face": "C49-TiSi₂(021)", "about": "Part of a network of reactions for the thermal atomic layer deposition of TiSi2 on itself. The slab was cut from the crystal at rev-vdW-DF2's lattice (a = 3.537, b = 13.585, c = 3.572 Å), and is 8.6 Å thick, with its lowest 56% of atoms held and Si outermost. In rev-vdW-DF2 it had the lowest surface energy, by only 0.1%, of 34 endings of 9 low-index faces that aren't polar, each in its smallest cell, at chemical potentials midway between those of the film's equilibria with its two neighbouring solids. In rev-vdW-DF2's tests of this slab with Cl, CO and an adatom, a finer k-mesh than the energies' moved an energy of adsorption by up to 0.010 eV (0.7%), a wider cell (where the site was the same) by 0.01 eV (0.8%), and more held layers by 0.04 eV (3.3%), where the percentages are of those energies' mean size. By rev-vdW-DF2's static energies this ending would take up more Si even at the film's Si-poor limit, so a lone fragment here binds to a face that would probably be partly covered. The solid TiSi2 of a cycle's reactions is the usual form, against which this one's static energy is -0.015 eV an atom in rev-vdW-DF2. The film is taken to be this form of the crystal, though it may grow in another, or be amorphous.", "method": "Plane-wave PAW DFT in our DFT code. rev-vdW-DF2 made the structures and vibrations, from starts that learned potentials proposed, and r²SCAN+rVV10, optB88-vdW and RPBE are single points on those structures. optB88-vdW is close kin to rev-vdW-DF2, so their agreement shows little, and RPBE has no dispersion, so it binds large fragments too weakly. A star marks what is adsorbed. Each fragment is alone in its cell on a clean face, where a film that grows is crowded and rough. Energies are electronic, with no zero-point energy unless they say so. The slab is Ti30Si60, with its lowest 50 atoms held, in a cell of 1.36 nm² by 27.5 Å, with a dipole correction. Its k-mesh is 2×2 shifted for structures and 3×3 for energies, which are extrapolated from a Gaussian smearing of 0.2 eV. Each energy had a search for lower electronic states. rev-vdW-DF2's also tested for a magnet, and the other methods have spin only where it found one. Wavenumbers are with the slab held still, so by the reduced mass the stretch of a bond to one of its atoms is too low, by up to about half where that atom is much the lighter. Reactants and products are each at their lowest found, and apart, from runs that aren't among those timed here. For a metal complex that any cycle doses, a whole silane, H2, O2, O3 and N2O, that is only among the forms in which it lands from the gas. Free molecules and solids were relaxed in rev-vdW-DF2 too, in cells and meshes of their own, and each method has one cutoff for them and the slab. Atoms count as bonded within 1.22 times the sum of their covalent radii plus 0.1 Å, and hollows of different stacking aren't told apart.", "search": "The learned potential PET-MAD began 36 scans and 80 guesses with the bonds half made, and refined the lowest. Another learned potential climbed from 32 copies of the lowest tops. DFT tried 2 of the lowest paths, and a lower one may exist. Moves between sites and conformers are taken to be faster than the step. One calculator jumped between all these structures, which is the likely cause of any warning on its trajectory's energy.", "known_errors": ["Against 15 barriers of small molecules on Ru, Rh, Ir and NiAl, derived from measurements (three are those of functionals that match molecular beams, one of them RPBE), the mean absolute error was 0.41 eV (46% of the mean size) in rev-vdW-DF2, 0.50 (55%) in r²SCAN+rVV10, 0.35 (39%) in optB88-vdW and 0.16 (18%) in RPBE. On average rev-vdW-DF2 put the 7 from the gas 0.56 eV (77%) too low, the 5 splittings on the surface 0.29 eV (31%) too low and the 3 recombinations 0.28 eV (22%) too high. In rev-vdW-DF2, 29 differences between them of over 0.2 eV (0.87 on average) were 58% off, and 86% had the right sign. So rev-vdW-DF2 missed our pass mark (0.2 eV and 25%, with differences under 50% off and 85% right in sign). RPBE met it. Trends between faces are barely tested. No measured case had a halogen, a precursor or a large ligand, or was on Mo or a silicide.", "A random 162 steps were searched again on PET-MAD alone, about three times as hard and from another seed. In rev-vdW-DF2 its top was over 0.1 eV lower (about 14% of a typical barrier) in 24, and that much higher in 11. Only 10 of the lower ones were converged saddles that lead to the products, and those were at most 0.5 eV lower.", "As a test of the program alone, VASP made r²SCAN+rVV10 single points on the same structures for 1099 steps of smaller fragments without spin. Its barriers differed from our DFT code's by a mean 0.004 eV (0.6% of their mean size), and by at most 0.03."], "outcome": "On the lowest proposed path DFT couldn't converge this step's saddle, so the barrier is only an estimate, which may be too high or too low. The top is no stationary point: DFT relaxed it with its reacting coordinates held where PET-MAD's path was highest, and with springs on any other bond within the adsorbate that was about to part. Its distances from the slab were held too, as a first relaxation slid away from that point or was otherwise unsound. ", "reaction_energy_eV": {"rev-vdW-DF2": -1.22, "r²SCAN+rVV10": -1.37, "optB88-vdW": -1.15, "RPBE": -0.66, "range": "0.71 eV, 65% of their mean size (0.22 eV without RPBE)", "signs": "agree"}, "in_rev-vdW-DF2": {"apart": {"Si2Cl6*": "no bond to the slab", "SiCl3*": "Si to 1 Si"}, "at_the_top": {"bonds_to_the_slab_Å": "none, and the nearest contact is 3.04 Å", "own_bonds_Å": {"Cl1–Si2": 2.06, "Si2–Cl3": 2.06, "Si2–Cl4": 2.09, "Si2–Si5": 2.47, "Si5–Cl6": 2.04, "Si5–Cl7": 2.06, "Si5–Cl8": 2.06}, "bader_charge_e": -0.21, "bader_charges_e": {"Cl1": -0.71, "Si2": 2.06, "Cl3": -0.73, "Si5": 2.11, "Cl6": -0.71}, "work_function_eV": {"clean": 4.95, "with_it": 4.95}, "largest_move_of_a_slab_atom_Å": 0.16, "wavenumbers_cm-1": "23i 17 28 33 47 66 73 79 92 101 123 130 160 168 181 202 212 285 408 492 512 540 554 557", "structure_Å": "Cl1 0.00 0.00 4.89; Si2 -0.26 0.58 2.93; Cl3 1.59 1.30 2.40; Cl4 -0.89 -1.21 2.07; Si5 -2.07 2.27 3.10; Cl6 -2.42 2.53 5.10; Cl7 -1.57 4.14 2.41; Cl8 -3.81 1.49 2.34"}}, "notes": ["Si2Cl6* is taken as it lands from the gas, with no full bond from its Si to the slab. A form with one may be much lower, and may be the one in which it lands on another face.", "Past the top further bonds part, to give SiCl3* + SiCl2* + Cl*, so the path doesn't end at the equation's products, and any backward rate follows only from detailed balance.", "In RPBE the reactant lies above the free molecule at this structure, so that method's rates here mean little."], "run_times": ["a search for a fragment's poses with the learned potential PET-MAD (98 atoms): 590 s on 16 vCPUs (AMD EPYC).", "a search for a step's saddles with the learned potential PET-MAD (98 atoms): 5,563 s on 16 vCPUs (Intel Xeon).", "rev-vdW-DF2 search for a saddle and its ends in our DFT code, with the learned potential PET-MAD choosing the steps (98 atoms): 6,416 s on 16 vCPUs (AMD EPYC).", "rev-vdW-DF2 relaxation of a slab in our DFT code (90 atoms): 52 s on 16 vCPUs (Intel Xeon).", "rev-vdW-DF2 single point on a slab in our DFT code, with a search for lower electronic states, 3 runs (90 to 98 atoms): 22 to 345 s each on 16 vCPUs (AMD EPYC).", "r²SCAN+rVV10 single point on a slab in our DFT code, with a search for lower electronic states, 2 runs (90 to 98 atoms): 124 to 481 s each on 16 vCPUs (AMD EPYC, Intel Xeon).", "optB88-vdW single point on a slab in our DFT code, with a search for lower electronic states, 2 runs (90 to 98 atoms): 50 to 68 s each on 16 vCPUs (AMD EPYC, Intel Xeon).", "RPBE single point on a slab in our DFT code, with a search for lower electronic states, 2 runs (90 to 98 atoms): 31 to 38 s each on 16 vCPUs (AMD EPYC).", "searches for saddles and their ends with a learned potential, and not DFT (98 atoms): 23 s on one shared H100.", "rev-vdW-DF2 relaxation of a held top in our DFT code, with the learned potential PET-MAD choosing the steps (98 atoms): 79 s on 16 vCPUs (Intel Xeon).", "rev-vdW-DF2 force constants of an adsorbate by finite differences in our DFT code, 2 runs (98 atoms): 399 to 785 s each on 16 vCPUs (AMD EPYC, Intel Xeon)."]}